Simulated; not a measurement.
{"formula": "C8H12O2", "space_group": "P2_1/c", "property": "refractive index and optical absorption", "method": {"name": "r²SCAN+rVV10 by independent particles, moved to HSE06's gap, without excitons, local fields, phonons or spin–orbit coupling", "program": "dft", "known_error": "In our tests on three crystals of molecules or rare-gas atoms the refractive index was 6 to 9% too high, partly because their relaxed cells are denser than the measured ones."}, "notes": ["The onsets rest on HSE06's gap, which is too narrow in such crystals, and leave out excitons, which lower a real edge and so take back much of that error, or reverse it. In our two tests, that gap lay 0.3 and 0.4 eV above the measured edge of absorption.", "The remaining notes are on the crystal's structure and ground state.", "In a crystal of molecules, the gap in r²SCAN+rVV10 was typically 35 to 45% narrower than by G₀W₀ in our tests."], "caution": "The crystal's structure or ground state is in some doubt; see the notes after the results.", "values": {"refractive_index_at_long_wavelengths": 1.63, "electronic_permittivity": 2.64, "refractive_index_at_589_nm": 1.64, "refractive_index_at_589_nm_by_polarisation": {"at 11° from a": 1.62, "at 31° from c": 1.65, "along b": 1.65}, "birefringence_at_long_wavelengths": 0.026, "birefringence_at_589_nm": 0.027, "abbe_number": 76, "onset_of_direct_absorption_at_1_per_μm_eV": 6.86, "onset_above_band_gap_eV": 0.98, "onset_of_direct_absorption_at_10_per_μm_eV": 8.34, "direct_absorption_at_589_nm_per_μm": 0, "efficiency_of_an_ideal_solar_cell_0.5_μm_thick_by_direct_absorption_percent": 0.0}, "structure": {"cell": {"a": 5.768, "b": 6.407, "c": 9.301, "beta": 110.36}, "sites": [["C", "4e", 0.0012, 0.1817, 0.4253], ["C", "4e", 0.1751, 0.2161, 0.0723], ["C", "4e", 0.2277, 0.5867, 0.0516], ["C", "4e", 0.3295, 0.0969, 0.6616], ["H", "4e", 0.0497, 0.7197, 0.6767], ["H", "4e", 0.0761, 0.1365, 0.1369], ["H", "4e", 0.2928, 0.1016, 0.0439], ["H", "4e", 0.3651, 0.7048, 0.0536], ["H", "4e", 0.3043, 0.0725, 0.7715], ["H", "4e", 0.5261, 0.1161, 0.6822], ["O", "4e", 0.1484, 0.4888, 0.9028]], "relaxed_in": "r²SCAN+rVV10", "starting_structure": "a measured one from the Crystallography Open Database"}, "ground_state": {"method": "r²SCAN+rVV10", "program": "dft", "energy_above_hull_meV_per_atom": 167, "magnetic_order": "none"}, "notes_on_the_results": {"notes": ["Every transition is moved up by 1.24 eV, which makes the least direct gap 5.88 eV, as in HSE06. That is also its band gap.", "The transition across r²SCAN+rVV10's least direct gap, at Γ, is forbidden or nearly so: its Kane energy 2|p|²/m is under 0.01 eV. No transition at that point up to 3.0 eV higher has a mean Kane energy of 1 eV.", "Direct absorption that is under 1 per μm, but can still matter in a thick piece, begins at the least direct gap of 5.88 eV.", "Some polarisation reaches 1 per μm at 6.72 eV, and at 7.80 eV all of them do, a spread of 1.08 eV. The first polarisation lies along b and the last at 28° from c, 90° apart. In between, the strongest absorption falls back to 0.86 per μm, at 7.31 eV.", "The remaining notes are on the crystal's structure and ground state.", "Its volume ends 9% smaller and its cell's a ends 6% shorter than in the measured structure from which it began. The calculation leaves out thermal and zero-point expansion."]}, "run_times": {"this_property": ["HSE06 single point with band energies (44 atoms, 24 k-points, bands at 4 k-points): 8 s on 16 vCPUs (AMD EPYC).", "r²SCAN+rVV10 single point with independent-particle optics (44 atoms, 60 k-points, 146 bands, k·p interpolation between the k-points): 34 s on 16 vCPUs (Intel Xeon).", "r²SCAN+rVV10 single point with independent-particle optics (44 atoms, 60 k-points, 1 k-point for the optics, 65 empty bands): 21 s on 16 vCPUs (Intel Xeon).", "Together these used 17 vCPU-minutes."]}}